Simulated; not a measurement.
{"series": "On surfaces of HfO₂ that end in a halide, a metal atom takes 2 H in exchange for the surface's halide", "what_changes": "the face or the site", "about": "These values are gathered from the members' own records, and the series may have further members that aren't given here. A pair of members is compared in the methods that have both. The methods disagree on it if two put it in opposite orders, each by more than any stated margin, and it's otherwise too close to tell if one is within that margin. Signs are counted likewise. A percentage is null where the mean size is within the margin. Agreement between methods doesn't show that they're right.", "quantities": [{"quantity": "the energy to take up the last ligand from its acid, in eV", "methods_and_checks": ["A model of a step in thermal atomic layer etching. Materials and reagents are varied systematically, so this pair needn't be a known or workable etch. Each value is the energy of its equation's right side less the left, so a large positive one is a very unfavourable step. What isn't in square brackets is a gas. Each gas is the one written molecule, though some would condense or form dimers, as those of Al and Ga do strongly. Plane-wave PAW DFT, with no zero-point terms. Learned potentials proposed the structures, r²SCAN+rVV10 converged them, and any other method is a single point on those. RPBE has no dispersion term, so can put a state that dispersion binds, as it does a large adsorbed molecule, far too high. This sort missed our check against the temperatures at which chlorosilanes and TiCl₄ begin to etch fluoride powders, which tests only an order. Over 17 cases, the energy of an atom's whole removal from one flat face in r²SCAN+rVV10 put 28 of 38 like pairs (74%) in the measured order, where the mark was 75% and chance gives 50%. Those cases rest on seven slabs, and no other ligand or sort of surface was tested. With two or more ligands on the atom, one search alone can miss a far lower form. "], "members": [{"member": "amorphous HfO₂ with 6.7 F per nm²", "note": "[Hf with 1 H] + H₂ → [Hf with 2 H] + HF. It starts from a rebuilt surface, 0.21 eV below the prepared one in r²SCAN+rVV10, in which the Hf atom has 5 F and 1 O as neighbours. An O and an F beside that atom have traded sites. With 1 H, 1 H lies under the surface, and no way there was calculated. So that state's energy isn't that of binding on top. With 2 H, a form with a ligand on a neighbouring atom may lie lower. With 2 H, 1 H lies under the surface, and no way there was calculated. So that state's energy isn't that of binding on top. The whole face can rebuild to a lower form. Its own record lists a doubt.", "HSE06-D3(BJ)": 1.98, "rev-vdW-DF2": 2.11, "RPBE": 2.03, "ωB97M-V": 2.05}, {"member": "chlorinated monoclinic HfO₂(-111), with 9.2 Cl per nm²", "note": "[Hf with 1 H] + H₂ → [Hf with 2 H] + HCl. It starts from a rebuilt surface, 0.76 eV below the prepared one in r²SCAN+rVV10, in which the Hf atom has already come out onto the surface, 3.2 Å from its site, and has 5 Cl and 1 O as neighbours. Some O and Cl have also changed sites. With 1 H, 1 H lies under the surface, and no way there was calculated. So that state's energy isn't that of binding on top. With 1 H, 2 of the surface's own O have changed site. That state's energy includes this, on which the methods can differ much. With 1 H, the Hf atom has sunk back towards the slab, which undoes part of the rebuilding. With 2 H, a form with a ligand on a neighbouring atom may lie lower. With 2 H, 1 H lies under the surface, and no way there was calculated. So that state's energy isn't that of binding on top. With 2 H, 1 of the surface's own O has changed site. That state's energy includes this, on which the methods can differ much. With 2 H, the Hf atom has sunk back towards the slab, which undoes part of the rebuilding. Its own record lists a doubt.", "r²SCAN+rVV10": 1.31, "HSE06-D3(BJ)": 1.25, "rev-vdW-DF2": 1.15, "ωB97M-V": 1.27}, {"member": "fluorinated monoclinic HfO₂(-111), with 18.3 F per nm²", "note": "[Hf with 1 H] + H₂ → [Hf with 2 H] + HF. It starts from a rebuilt surface, 1.19 eV below the prepared one in r²SCAN+rVV10, in which the Hf atom has already come out onto the surface, 6.3 Å from its site, and has 6 F as neighbours. An O and an F have also traded sites 8 Å from that atom, which gives 0.2 eV of that gain. With 1 H, 1 of the surface's own O has changed site. That state's energy includes this, on which the methods can differ much. With 1 H, the Hf atom has moved 6.5 Å from its place in the rebuilt surface. With 2 H, a form with a ligand on a neighbouring atom may lie lower. With 2 H, 1 of the surface's own O has changed site. That state's energy includes this, on which the methods can differ much. With 2 H, the Hf atom has sunk back towards the slab, which undoes part of the rebuilding. The whole face can rebuild to a lower form. Its own record lists a doubt.", "r²SCAN+rVV10": 1.94, "HSE06-D3(BJ)": 1.74, "rev-vdW-DF2": 1.92, "ωB97M-V": 2.02}]}, {"quantity": "the energy for the atom to leave with its ligands, in eV", "methods_and_checks": ["A model of a step in thermal atomic layer etching. Materials and reagents are varied systematically, so this pair needn't be a known or workable etch. Each value is the energy of its equation's right side less the left, so a large positive one is a very unfavourable step. What isn't in square brackets is a gas. Each gas is the one written molecule, though some would condense or form dimers, as those of Al and Ga do strongly. Plane-wave PAW DFT, with no zero-point terms. Learned potentials proposed the structures, r²SCAN+rVV10 converged them, and any other method is a single point on those. RPBE has no dispersion term, so can put a state that dispersion binds, as it does a large adsorbed molecule, far too high. This sort missed our check against the temperatures at which chlorosilanes and TiCl₄ begin to etch fluoride powders, which tests only an order. Over 17 cases, the energy of an atom's whole removal from one flat face in r²SCAN+rVV10 put 28 of 38 like pairs (74%) in the measured order, where the mark was 75% and chance gives 50%. Those cases rest on seven slabs, and no other ligand or sort of surface was tested. With two or more ligands on the atom, one search alone can miss a far lower form. "], "members": [{"member": "amorphous HfO₂ with 6.7 F per nm²", "note": "[Hf with 2 H] → [vacancy] + HfH₂F₂. It starts from a rebuilt surface, 0.21 eV below the prepared one in r²SCAN+rVV10, in which the Hf atom has 5 F and 1 O as neighbours. An O and an F beside that atom have traded sites. With 2 H, a form with a ligand on a neighbouring atom may lie lower. With 2 H, 1 H lies under the surface, and no way there was calculated. So that state's energy isn't that of binding on top. Around the vacancy, 1 of the surface's own O has changed site. That state's energy includes this, on which the methods can differ much. The whole face can rebuild to a lower form. Its own record lists a doubt.", "r²SCAN+rVV10": 4.62, "HSE06-D3(BJ)": 4.48, "rev-vdW-DF2": 3.85, "RPBE": 2.38, "ωB97M-V": 4.68}, {"member": "chlorinated monoclinic HfO₂(-111), with 9.2 Cl per nm²", "note": "[Hf with 2 H] → [vacancy] + HfH₂Cl₂. It starts from a rebuilt surface, 0.76 eV below the prepared one in r²SCAN+rVV10, in which the Hf atom has already come out onto the surface, 3.2 Å from its site, and has 5 Cl and 1 O as neighbours. Some O and Cl have also changed sites. With 2 H, a form with a ligand on a neighbouring atom may lie lower. With 2 H, 1 H lies under the surface, and no way there was calculated. So that state's energy isn't that of binding on top. With 2 H, 1 of the surface's own O has changed site. That state's energy includes this, on which the methods can differ much. With 2 H, the Hf atom has sunk back towards the slab, which undoes part of the rebuilding. Around the vacancy, 1 of the surface's own O has changed site. That state's energy includes this, on which the methods can differ much. Its own record lists a doubt.", "r²SCAN+rVV10": 4.25, "HSE06-D3(BJ)": 4.48, "rev-vdW-DF2": 3.65, "ωB97M-V": 4.3}, {"member": "fluorinated monoclinic HfO₂(-111), with 18.3 F per nm²", "note": "[Hf with 2 H] → [vacancy] + HfH₂F₂. It starts from a rebuilt surface, 1.19 eV below the prepared one in r²SCAN+rVV10, in which the Hf atom has already come out onto the surface, 6.3 Å from its site, and has 6 F as neighbours. An O and an F have also traded sites 8 Å from that atom, which gives 0.2 eV of that gain. With 2 H, a form with a ligand on a neighbouring atom may lie lower. With 2 H, 1 of the surface's own O has changed site. That state's energy includes this, on which the methods can differ much. With 2 H, the Hf atom has sunk back towards the slab, which undoes part of the rebuilding. The whole face can rebuild to a lower form. Its own record lists a doubt.", "r²SCAN+rVV10": 3.19, "HSE06-D3(BJ)": 2.87, "rev-vdW-DF2": 2.34, "RPBE": -0.03, "ωB97M-V": 2.97}]}, {"quantity": "the energy of the whole removal from this site, in eV", "methods_and_checks": ["A model of a step in thermal atomic layer etching. Materials and reagents are varied systematically, so this pair needn't be a known or workable etch. Each value is the energy of its equation's right side less the left, so a large positive one is a very unfavourable step. What isn't in square brackets is a gas. Each gas is the one written molecule, though some would condense or form dimers, as those of Al and Ga do strongly. Plane-wave PAW DFT, with no zero-point terms. Learned potentials proposed the structures, r²SCAN+rVV10 converged them, and any other method is a single point on those. RPBE has no dispersion term, so can put a state that dispersion binds, as it does a large adsorbed molecule, far too high. This sort missed our check against the temperatures at which chlorosilanes and TiCl₄ begin to etch fluoride powders, which tests only an order. Over 17 cases, the energy of an atom's whole removal from one flat face in r²SCAN+rVV10 put 28 of 38 like pairs (74%) in the measured order, where the mark was 75% and chance gives 50%. Those cases rest on seven slabs, and no other ligand or sort of surface was tested. With two or more ligands on the atom, one search alone can miss a far lower form. "], "members": [{"member": "amorphous HfO₂ with 6.7 F per nm²", "note": "[surface] + 2 H₂ → [vacancy] + HfH₂F₂ + 2 HF. It starts from a rebuilt surface, 0.21 eV below the prepared one in r²SCAN+rVV10, in which the Hf atom has 5 F and 1 O as neighbours. An O and an F beside that atom have traded sites. Around the vacancy, 1 of the surface's own O has changed site. That state's energy includes this, on which the methods can differ much. The whole face can rebuild to a lower form. Its own record lists a doubt.", "r²SCAN+rVV10": 9.03, "HSE06-D3(BJ)": 8.37, "rev-vdW-DF2": 8.01, "RPBE": 6.13, "ωB97M-V": 8.86}, {"member": "chlorinated monoclinic HfO₂(-111), with 9.2 Cl per nm²", "note": "[surface] + 2 H₂ → [vacancy] + HfH₂Cl₂ + 2 HCl. It starts from a rebuilt surface, 0.76 eV below the prepared one in r²SCAN+rVV10, in which the Hf atom has already come out onto the surface, 3.2 Å from its site, and has 5 Cl and 1 O as neighbours. Some O and Cl have also changed sites. Around the vacancy, 1 of the surface's own O has changed site. That state's energy includes this, on which the methods can differ much. Its own record lists a doubt.", "r²SCAN+rVV10": 6.51, "HSE06-D3(BJ)": 6.5, "rev-vdW-DF2": 5.94, "RPBE": 3.84, "ωB97M-V": 6.43}, {"member": "fluorinated monoclinic HfO₂(-111), with 18.3 F per nm²", "note": "[surface] + 2 H₂ → [vacancy] + HfH₂F₂ + 2 HF. It starts from a rebuilt surface, 1.19 eV below the prepared one in r²SCAN+rVV10, in which the Hf atom has already come out onto the surface, 6.3 Å from its site, and has 6 F as neighbours. An O and an F have also traded sites 8 Å from that atom, which gives 0.2 eV of that gain. The whole face can rebuild to a lower form. Its own record lists a doubt.", "r²SCAN+rVV10": 7.28, "HSE06-D3(BJ)": 6.69, "rev-vdW-DF2": 6.57, "RPBE": 5.19, "ωB97M-V": 7.06}], "agreement": {"margin": 0.03, "all methods but RPBE": {"on_each_member's_sign": {"agree": 3, "disagree": 0}, "on_each_pair's_order": {"agree": 3, "disagree": 0}}, "all methods": {"on_each_member's_sign": {"agree": 3, "disagree": 0}, "on_each_pair's_order": {"agree": 3, "disagree": 0}}, "HSE06-D3(BJ) against r²SCAN+rVV10": {"on_each_member's_sign": {"agree": 3, "disagree": 0}, "on_each_pair's_order": {"agree": 3, "disagree": 0}, "mean_difference": -0.42, "mean_absolute_difference_as_percent_of_the_mean_size": 5.5, "mean_absolute_difference_in_changes_between_members_as_percent_of_their_mean_size": 25.8}, "rev-vdW-DF2 against r²SCAN+rVV10": {"on_each_member's_sign": {"agree": 3, "disagree": 0}, "on_each_pair's_order": {"agree": 3, "disagree": 0}, "mean_difference": -0.767, "mean_absolute_difference_as_percent_of_the_mean_size": 10.1, "mean_absolute_difference_in_changes_between_members_as_percent_of_their_mean_size": 17.9}, "ωB97M-V against r²SCAN+rVV10": {"on_each_member's_sign": {"agree": 3, "disagree": 0}, "on_each_pair's_order": {"agree": 3, "disagree": 0}, "mean_difference": -0.157, "mean_absolute_difference_as_percent_of_the_mean_size": 2.1, "mean_absolute_difference_in_changes_between_members_as_percent_of_their_mean_size": 5.6}, "RPBE against r²SCAN+rVV10": {"on_each_member's_sign": {"agree": 3, "disagree": 0}, "on_each_pair's_order": {"agree": 3, "disagree": 0}, "mean_difference": -2.55, "mean_absolute_difference_as_percent_of_the_mean_size": 33.6, "mean_absolute_difference_in_changes_between_members_as_percent_of_their_mean_size": 32.1}}}, {"quantity": "the energy to take up the last ligand from another reagent, in eV", "methods_and_checks": ["A model of a step in thermal atomic layer etching. Materials and reagents are varied systematically, so this pair needn't be a known or workable etch. Each value is the energy of its equation's right side less the left, so a large positive one is a very unfavourable step. What isn't in square brackets is a gas. Each gas is the one written molecule, though some would condense or form dimers, as those of Al and Ga do strongly. Plane-wave PAW DFT, with no zero-point terms. Learned potentials proposed the structures, r²SCAN+rVV10 converged them, and any other method is a single point on those. RPBE has no dispersion term, so can put a state that dispersion binds, as it does a large adsorbed molecule, far too high. This sort missed our check against the temperatures at which chlorosilanes and TiCl₄ begin to etch fluoride powders, which tests only an order. Over 17 cases, the energy of an atom's whole removal from one flat face in r²SCAN+rVV10 put 28 of 38 like pairs (74%) in the measured order, where the mark was 75% and chance gives 50%. Those cases rest on seven slabs, and no other ligand or sort of surface was tested. With two or more ligands on the atom, one search alone can miss a far lower form. "], "members": [{"member": "amorphous HfO₂ with 6.7 F per nm²", "note": "[Hf with 1 H] + SiH₄ → [Hf with 2 H] + SiH₃F. It starts from a rebuilt surface, 0.21 eV below the prepared one in r²SCAN+rVV10, in which the Hf atom has 5 F and 1 O as neighbours. An O and an F beside that atom have traded sites. With 1 H, 1 H lies under the surface, and no way there was calculated. So that state's energy isn't that of binding on top. With 2 H, a form with a ligand on a neighbouring atom may lie lower. With 2 H, 1 H lies under the surface, and no way there was calculated. So that state's energy isn't that of binding on top. The whole face can rebuild to a lower form. Its own record lists a doubt.", "r²SCAN+rVV10": 1.03, "HSE06-D3(BJ)": 0.98, "rev-vdW-DF2": 1.01, "RPBE": 1.05, "ωB97M-V": 0.94}, {"member": "fluorinated monoclinic HfO₂(-111), with 18.3 F per nm²", "note": "[Hf with 1 H] + SiH₄ → [Hf with 2 H] + SiH₃F. It starts from a rebuilt surface, 1.19 eV below the prepared one in r²SCAN+rVV10, in which the Hf atom has already come out onto the surface, 6.3 Å from its site, and has 6 F as neighbours. An O and an F have also traded sites 8 Å from that atom, which gives 0.2 eV of that gain. With 1 H, 1 of the surface's own O has changed site. That state's energy includes this, on which the methods can differ much. With 1 H, the Hf atom has moved 6.5 Å from its place in the rebuilt surface. With 2 H, a form with a ligand on a neighbouring atom may lie lower. With 2 H, 1 of the surface's own O has changed site. That state's energy includes this, on which the methods can differ much. With 2 H, the Hf atom has sunk back towards the slab, which undoes part of the rebuilding. The whole face can rebuild to a lower form. Its own record lists a doubt.", "r²SCAN+rVV10": 0.78, "HSE06-D3(BJ)": 0.74, "rev-vdW-DF2": 0.82, "ωB97M-V": 0.92}]}, {"quantity": "the energy of the whole removal from this site by that reagent, in eV", "methods_and_checks": ["A model of a step in thermal atomic layer etching. Materials and reagents are varied systematically, so this pair needn't be a known or workable etch. Each value is the energy of its equation's right side less the left, so a large positive one is a very unfavourable step. What isn't in square brackets is a gas. Each gas is the one written molecule, though some would condense or form dimers, as those of Al and Ga do strongly. Plane-wave PAW DFT, with no zero-point terms. Learned potentials proposed the structures, r²SCAN+rVV10 converged them, and any other method is a single point on those. RPBE has no dispersion term, so can put a state that dispersion binds, as it does a large adsorbed molecule, far too high. This sort missed our check against the temperatures at which chlorosilanes and TiCl₄ begin to etch fluoride powders, which tests only an order. Over 17 cases, the energy of an atom's whole removal from one flat face in r²SCAN+rVV10 put 28 of 38 like pairs (74%) in the measured order, where the mark was 75% and chance gives 50%. Those cases rest on seven slabs, and no other ligand or sort of surface was tested. With two or more ligands on the atom, one search alone can miss a far lower form. "], "members": [{"member": "amorphous HfO₂ with 6.7 F per nm²", "note": "[surface] + 2 SiH₄ → [vacancy] + HfH₂F₂ + 2 SiH₃F. It starts from a rebuilt surface, 0.21 eV below the prepared one in r²SCAN+rVV10, in which the Hf atom has 5 F and 1 O as neighbours. An O and an F beside that atom have traded sites. Around the vacancy, 1 of the surface's own O has changed site. That state's energy includes this, on which the methods can differ much. The whole face can rebuild to a lower form. Its own record lists a doubt.", "r²SCAN+rVV10": 6.72, "HSE06-D3(BJ)": 6.37, "rev-vdW-DF2": 5.81, "RPBE": 4.19, "ωB97M-V": 6.65}, {"member": "fluorinated monoclinic HfO₂(-111), with 18.3 F per nm²", "note": "[surface] + 2 SiH₄ → [vacancy] + HfH₂F₂ + 2 SiH₃F. It starts from a rebuilt surface, 1.19 eV below the prepared one in r²SCAN+rVV10, in which the Hf atom has already come out onto the surface, 6.3 Å from its site, and has 6 F as neighbours. An O and an F have also traded sites 8 Å from that atom, which gives 0.2 eV of that gain. The whole face can rebuild to a lower form. Its own record lists a doubt.", "r²SCAN+rVV10": 4.97, "HSE06-D3(BJ)": 4.69, "rev-vdW-DF2": 4.37, "RPBE": 3.24, "ωB97M-V": 4.85}], "agreement": {"margin": 0.03, "all methods but RPBE": {"on_each_member's_sign": {"agree": 2, "disagree": 0}, "on_each_pair's_order": {"agree": 1, "disagree": 0}}, "all methods": {"on_each_member's_sign": {"agree": 2, "disagree": 0}, "on_each_pair's_order": {"agree": 1, "disagree": 0}}, "HSE06-D3(BJ) against r²SCAN+rVV10": {"on_each_member's_sign": {"agree": 2, "disagree": 0}, "on_each_pair's_order": {"agree": 1, "disagree": 0}, "mean_difference": -0.315, "mean_absolute_difference_as_percent_of_the_mean_size": 5.4, "mean_absolute_difference_in_changes_between_members_as_percent_of_their_mean_size": 4.0}, "rev-vdW-DF2 against r²SCAN+rVV10": {"on_each_member's_sign": {"agree": 2, "disagree": 0}, "on_each_pair's_order": {"agree": 1, "disagree": 0}, "mean_difference": -0.755, "mean_absolute_difference_as_percent_of_the_mean_size": 12.9, "mean_absolute_difference_in_changes_between_members_as_percent_of_their_mean_size": 17.7}, "ωB97M-V against r²SCAN+rVV10": {"on_each_member's_sign": {"agree": 2, "disagree": 0}, "on_each_pair's_order": {"agree": 1, "disagree": 0}, "mean_difference": -0.095, "mean_absolute_difference_as_percent_of_the_mean_size": 1.6, "mean_absolute_difference_in_changes_between_members_as_percent_of_their_mean_size": 2.9}, "RPBE against r²SCAN+rVV10": {"on_each_member's_sign": {"agree": 2, "disagree": 0}, "on_each_pair's_order": {"agree": 1, "disagree": 0}, "mean_difference": -2.13, "mean_absolute_difference_as_percent_of_the_mean_size": 36.4, "mean_absolute_difference_in_changes_between_members_as_percent_of_their_mean_size": 45.7}}}]}